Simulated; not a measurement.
{"formula": "Ti2O3", "space_group": "R-3c", "property": "sound speeds, the Debye temperature, and rough estimates of the thermal conductivity", "method": {"name": "Christoffel's equation for sound, starting from the crystal as relaxed in optB86b-vdW", "program": "VASP 6.6.1", "run_in": "optB86b-vdW", "by_quantity": ["Debye temperature, longitudinal speed of sound, transverse speed of sound: optB86b-vdW, from the elastic constants"], "in_general": "The elastic constants, from strained cells in the ground state's own method, give the speeds and the Debye temperature. Cahill's model gives the conductivity of a glass, and Slack's formula a rough one for the crystal, with no scattering calculated and the anharmonicity guessed from Poisson's ratio. In our test on 51 measured crystals, with r²SCAN's elastic constants, Slack's was typically off by a factor of 2.6, either way. The ground state's own program gives the stresses. Our own scripts fit the elastic constants to them, and apply the published formulas."}, "structure": {"cell": {"a": 5.077, "c": 13.884}, "sites": [["Ti", "12c", 0, 0, 0.1547], ["O", "18e", 0.3129, 0, 0.25]], "relaxed_in": "optB86b-vdW", "starting_structure": "a measured one from the Crystallography Open Database"}, "values": {"longitudinal_sound_speed_of_a_polycrystal_in_km/s": 8.62, "shear_sound_speed_of_a_polycrystal_in_km/s": 4.38, "Debye_mean_of_the_sound_speeds_in_km/s": 4.91, "highest_sound_speed_in_any_direction_in_km/s": 8.82, "lowest_sound_speed_in_any_direction_in_km/s": 4.14, "acoustic_impedance_of_a_polycrystal_in_MRayl": 39.8, "Debye_temperature_from_the_elastic_constants_in_K": 671, "least_lattice_thermal_conductivity_at_300_K_by_Cahill's_model_in_W/(m_K)": 1.47, "lattice_thermal_conductivity_at_300_K_by_Slack's_formula_in_W/(m_K)": null}, "notes_on_the_results": {"notes": ["Sound, from the elastic constants by VASP's optB86b-vdW: in a polycrystal 8.62 km/s lengthwise and 4.38 in shear, from a bulk modulus of 225 GPa, a shear modulus of 88.8 GPa and a density of 4.62 g/cm³. Its acoustic impedance is 39.8 MRayl.", "The three waves' speeds in km/s are 8.64, 4.66 and 4.26 along a; 8.28, 4.58 and 4.58 along c. Over all directions they range from 4.14 to 8.82.", "Debye temperature: 671 K, from a mean speed of 4.91 km/s, which is over the single crystal's directions and weights the slowest waves most.", "Cahill's model gives 1.47 W/(m K) at 300 K for the conductivity that its lattice would have as a glass, which is roughly the least that it could have.", "In optB86b-vdW it is a metal, whose electrons carry and scatter heat, so Slack's estimate is left out."]}, "run_times": {"this_calculation": ["The learned potential PET-OMat, finite-difference Hessian to precondition DFT's relaxation, 4 runs (10 atoms): 10 to 13 s each on 4 vCPUs (Intel Xeon), summing to 46 s.", "VASP, optB86b-vdW relaxation in a fixed cell for the elastic constants, 4 runs (10 atoms, 12×12×12 k-mesh): from 19 min to 40 min (both of those: 4 steps) on 16 vCPUs (AMD EPYC), summing to 1.8 h.", "Together these used 29 vCPU-hours."]}}